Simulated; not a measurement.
{"formula": "Ba2CaPd3O6", "space_group": "Fmmm", "property": "orbital make-up of the electronic states", "method": {"name": "r²SCAN, with Löwdin's projections of the states", "program": "our DFT code", "known_error": "In our tests on 61 crystals, our DFT code and VASP agreed within 0.05 eV on a centre and 1 point on a share nine times in ten, but another choice of orbitals often changes a share by 10 to 60% of itself, and typically moves a centre by 0.1 eV, or by 0.3 for an early metal's d and 0.7 for a metal's p."}, "notes": ["Our DFT code projects the states on free atoms' orbitals, made orthogonal by Löwdin's method, and our own script averages over energy, so counts and shares are approximate.", "A shell's centre is the mean energy of the middle 80% of its filled states, over all its element's atoms, and its marks are the means around their 10% and 90% points. Its count includes its share of the bonds, so a formally empty shell has one too.", "What a shell has below the lowest energy that is counted, as in the 2s bands of N, O and F, is left out, so its count can be short.", "Energies are from the valence-band top, and states are counted down to −12 eV, or −17 for Ba 5p. A shell may have gaps between its marks, so its centre is a mean and needn't be a level. Weight in a distant band can pull a mark far out, and the centre too.", "The shares of the highest filled and the lowest empty state are means over any states that are degenerate with them. Those within 0.3 eV can differ, since a flatter band nearby can outweigh that state.", "The rest of the states lies in shells that aren't named, such as most elements' outer s, or in no orbital, as between the atoms. Most metals' empty p shells aren't projected on, so their neighbours' counts and shares take in part of that weight.", "The empty d shells of Ba and Ca are projected on for the shares, and not for the counts.", "The d shells of Ba and Ca are wide enough to take in part of the neighbours' states, so their weight in the filled states can be too high.", "These states are calculated without spin–orbit coupling, which would split Ba 5p.", "The remaining notes are on the crystal's structure and ground state.", "In our tests on compounds of Rh, Ir, Pd, Pt or Au with oxygen or a halogen, the gap in r²SCAN was typically 30 to 50% narrower than HSE06's, which may itself be too wide."], "structure": {"cell": {"a": 8.768, "b": 11.472, "c": 15.015}, "sites": [["Ba", "8f", 0.25, 0.25, 0.25], ["Ba", "8h", 0, 0.2319, 0], ["Ca", "8i", 0, 0, 0.3291], ["Pd", "8g", 0.3257, 0, 0], ["Pd", "16n", 0.1584, 0, 0.1516], ["O", "16m", 0, 0.1175, 0.1947], ["O", "32p", 0.1875, 0.1171, 0.3986]], "relaxed_in": "r²SCAN", "starting_structure": "a measured one from the Crystallography Open Database"}, "values": {"filled_shells": {"Ba 5p": {"electrons_per_atom": 5.9, "centre_eV": -12.19, "lower_mark_eV": -12.7, "upper_mark_eV": -11.1}, "Pd 4d": {"electrons_per_atom": 8.6, "centre_eV": -2.8, "lower_mark_eV": -5.5, "upper_mark_eV": -0.6}, "O 2p": {"electrons_per_atom": 5.1, "centre_eV": -3.44, "lower_mark_eV": -5.5, "upper_mark_eV": -1.0}}, "shares_within_0.3_eV_of_the_valence_band_top_percent": {"Pd 4d": 64, "O 2p": 30, "Ba 5d": 2, "the rest": 4}, "shares_within_0.3_eV_of_the_conduction_band_bottom_percent": {"Pd 4d": 47, "O 2p": 41, "Ba 5d": 5, "Ca 3d": 1, "the rest": 7}, "shares_of_the_highest_filled_state_percent": {"Pd 4d": 66, "O 2p": 26, "Ba 5d": 2, "the rest": 6}, "shares_of_the_lowest_empty_state_percent": {"Pd 4d": 48, "O 2p": 36, "Ba 5d": 3, "Ca 3d": 1, "the rest": 11}}, "ground_state": {"method": "r²SCAN", "program": "our DFT code", "energy_above_hull_meV_per_atom": 0, "magnetic_order": "none"}, "notes_on_the_results": {"notes": ["The highest energy at which Ba 5p holds most of the states is −11.62 eV, and the next band begins 5.10 eV above that."]}, "run_times": {"this_property": ["Our DFT code, r²SCAN single point with density of states, 2 runs (24 atoms, 4×4×4 k-mesh, 9×9×9 k-mesh for the density of states): 43 to 47 s each on 16 vCPUs (AMD EPYC).", "Of these, the runs added for the analysis of the shells (methods run: r²SCAN) used 11 vCPU-minutes.", "Of these, the runs added for the analysis of the band edges (methods run: r²SCAN) used 13 vCPU-minutes.", "A calculation may also rest on runs that weren't added for it."]}}